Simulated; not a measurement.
{"reaction": "[NiF₂(H₂O)₄] + F⁻ ⇌ [NiF₃(H₂O)₃]⁻ + H₂O", "what": "Binding of F⁻, to give Ni(II) with 3 × fluoride, at a net charge of −1", "ligand": {"name": "fluoride", "as_a_neutral_molecule": "HF", "SMILES_without_its_movable_protons,_and_with_its_donors_numbered": "[F-:1]"}, "about": "An equilibrium in water at 25 °C and infinite dilution, of the sort that decides what wet etches, cleans and polishes dissolve and keep in solution. A complex here has one central atom, and is given in its lowest form found, with whatever number of bound waters that has. Ions and ligands are crossed to fill series, so many of these species would really precipitate, polymerise or react further, or form too slowly to be seen, and none of that is considered.", "series": ["Binding of F⁻, to give M(II) with 3 × fluoride, at a net charge of −1", "Binding of L, with a charge of −1, to give Ni(II) with 3 × L, at a net charge of −1", "Binding of F⁻, to give Ni(II) with n × fluoride, at a net charge of +2 − n"], "method": {"solvent": "There are two models of the water, both inside a continuum. The fuller one gives each solute 12 explicit outer waters, beyond any that are bound to its centre. The other has no outer waters. The continuum has no hydrogen bonds, and hydrates small or highly charged ions too weakly, so without outer waters a reaction that neutralises charge is often too favourable by many powers of ten.", "structures": "The learned potential OrbMol-v2, with a cheap continuum and corrections from DFT, searched the number of bound waters, the donors, the protons' places, the shape and the conformation. The lowest forms were then relaxed in B3LYP-D4 by PySCF, in C-PCM water with SMD's radii, with def2-SVP on H to F, def2-TZVP on heavier atoms (less the main groups' f functions), and diffuse functions on N, chalcogens and halogens. They were ranked by their free energy in ωB97M-V, the main method, less 8 kJ/mol for each bound water, which is our estimate of its gain from outer waters. The lowest was given outer waters, as were any close second and any likely form with one or two more bound waters, which may last only among outer ones. The lowest of those was then taken, by that method and the potential's vibrations, or by DFT's own where those were in doubt. It's used in every method. The model with no outer waters uses the form from which that cluster was begun, which needn't be its own lowest. Except under its clusters, a species is described below as it is with no outer waters.", "outer_waters": "The learned potential searched about 250 arrangements of the outer waters on that form, and B3LYP-D4 relaxed the whole of the likeliest cluster in which the solute keeps its protons and ligands. Its vibrations are from one-sided differences of DFT's forces, less the potential's estimate of their anharmonic error. A solute X has the chemical potential of X(H₂O)₁₂, less that of (H₂O)₁₂ at a twelfth of the liquid's concentration. One minimum so stands for the liquid's many arrangements. Bound waters may come off as it relaxes, which leaves more than 12 outer ones, and those further ones are subtracted at water's own chemical potential. The solute's conformation isn't searched again among the waters, so it may keep an inner hydrogen bond that they would really open. A free ligand, or an ion with only water's ligands, usually has the mean of two or three independent searches. Any CCSD(T) value with outer waters is ωB97M-V's, plus what CCSD(T) changes in the reaction without them, in which each proton is for this counted as H₃O⁺ less H₂O. There is none if a species has another form among the waters.", "free_energies": "All methods share the terms for nuclear motion: a rigid rotor with B3LYP-D4's unscaled harmonic vibrations, from differences of its forces, with Grimme's free-rotor entropy for modes under about 100 cm⁻¹. Small imaginary wavenumbers, which waters' nearly free turns often give, count as real. The terms include the spin's multiplicity and the symmetry number, which for a complex and its clusters is that of its donors on the nearest ideal polyhedron, halved if it's chiral and its ligand isn't. A linear complex has the whole molecule's, if that is larger. Other forms, conformers and orbital degeneracy aren't counted. Solutes are at 1 mol/L, and water is the pure liquid.", "stand_ins": "So it searched again, with a closed-shell element standing in for the centre, for the forms and outer waters of [NiF₃(H₂O)₃]⁻. DFT relaxed both results with the real element, and the second was taken if it was clearly lower or a new form.", "energies": "Final energies are single points by PySCF, in the def2-TZVPD basis with density fitting, in SMD's continuum of water at 25 °C, with SMD18's radii for Br and I and at least 2 Å for each metal. Elements past Kr have def2's scalar-relativistic core potentials, and there is no other relativity, no spin–orbit coupling and no counterpoise correction. The second continuum is C-PCM, with 1.2 times the van der Waals radii (1.32 Å for H, and at least 2.4 Å for metals) and no surface tensions. The values in a vacuum are on the same structures. There most ions with two or more negative charges don't bind their last electrons, which only the basis holds in. Open shells are unrestricted. Several fillings of the centre's open shell were tried where its levels lie close. ", "water": "With outer waters, a water molecule's chemical potential is the step from (H₂O)₁₂ to (H₂O)₁₃, by the means of about 16 searches of each. Without them, it's that of one molecule in the continuum, at 55.34 mol/L.", "properties": "Charges, spins and Wiberg's bond orders are of ωB97M-V's orbitals in SMD, in intrinsic atomic orbitals that are built on the free atoms' Hartree–Fock orbitals. The frontier levels are that calculation's too, where the lowest empty one is often a diffuse state, and the dipole is about the centre of mass.", "tests": "Of 464 species that were searched again with twice the starts, 13 came out over 14 kJ/mol lower with outer waters, which is 2.5 powers of ten in a constant, and 13 as much higher. The largest fall was 25 kJ/mol. Of 925 searches of outer waters on ions that had several, 1 ended over 25 kJ/mol above their middle one, or the lower of two. Such a stray is left out, but wouldn't be noticed in a complex with a ligand, which nearly always has only one. In 189 reactions with no outer waters, ωB97M-V/def2-QZVPPD was 2.9 kJ/mol from the main method on average (4.2% of their free energies' mean size). In 189 reactions with no outer waters, ωB97M-V by Psi4 was 0.9 kJ/mol from the main method on average (1.3% of their free energies' mean size).", "runs": "The runs below include those on rival forms, whose warnings needn't apply to the forms that are used."}, "results": [{"model": "with 12 outer waters", "equation": "[NiF₂(H₂O)₄] + F⁻ ⇌ [NiF₃(H₂O)₃]⁻ + H₂O", "known_error": "Against 553 binding constants that were measured, or follow from measured constants, ωB97M-V's values with 12 outer waters were 2.5 powers of ten off on average (50% of their mean size), with a mean error of +1.8. The other methods' average misses were: PBE0-D3(BJ) 3.3, r²SCAN-D4 2.9, CCSD(T) 2.5 (on 131). Between like-charged cases that differ only in the ion or the ligand, the 2741 changes were off by 67% of their measured mean size, and 92% of the 1754 of a power of ten or more had the right sign. Within one oxidation state, the 2708 changes were off by 67% of their measured mean size, and 92% of the 1736 of a power of ten or more had the right sign. The check of ωB97M-V, whose marks were 2 powers of ten, 50% and 85%, was missed. For the 270 with a ligand that we class, like this one, as binding by one donor, the mean error was +0.3, with a standard deviation of 1.9. For the 16 with this case's charges, the mean error was −0.1, with a standard deviation of 2.0. For the 43 with this ion, the mean error was +3.4, with a standard deviation of 2.5. For the 44 with this ligand, the mean error was +0.1, with a standard deviation of 1.5.", "scatter": "Independent searches of one solute's outer waters scatter by about 6 kJ/mol, which here is a standard deviation of about 1.5 in the value.", "log₁₀ K of binding": {"ωB97M-V": -1.1, "PBE0-D3(BJ)": -1.6, "r²SCAN-D4": -1.4}, "agreement": "The 3 methods agree in sign, and span 0.5, or 45% of ωB97M-V's value. They share the structures and the model of the water, whose errors aren't in that spread."}, {"model": "with no outer waters", "equation": "[NiF₂(H₂O)₄] + F⁻ ⇌ [NiF₃(H₂O)₃]⁻ + H₂O", "known_error": "Against 553 binding constants that were measured, or follow from measured constants, ωB97M-V's values with no outer waters were 9.3 powers of ten off on average (185% of their mean size), with a mean error of +9.3. The other methods' average misses were: PBE0-D3(BJ) 10.0, r²SCAN-D4 10.1, LC-ωPBE-D3(BJ) 10.4, CCSD(T) 9.1 (on 188). Between like-charged cases that differ only in the ion or the ligand, the 2741 changes were off by 121% of their measured mean size, and 93% of the 1754 of a power of ten or more had the right sign. Within one oxidation state, the 2708 changes were off by 120% of their measured mean size, and 93% of the 1736 of a power of ten or more had the right sign. The check of ωB97M-V, whose marks were 2 powers of ten, 50% and 85%, was missed. For the 270 with a ligand that we class, like this one, as binding by one donor, the mean error was +6.9, with a standard deviation of 5.1. For the 16 with this case's charges, the mean error was +8.7, with a standard deviation of 4.2. For the 43 with this ion, the mean error was +9.3, with a standard deviation of 5.4. For the 44 with this ligand, the mean error was +14.4, with a standard deviation of 3.7.", "log₁₀ K of binding": {"ωB97M-V": 7.7, "PBE0-D3(BJ)": 7.7, "r²SCAN-D4": 8.9, "LC-ωPBE-D3(BJ)": 6.9}, "agreement": "The 4 methods agree in sign, and span 2.0, or 26% of ωB97M-V's value. They share the structures and the model of the water, whose errors aren't in that spread.", "in_another_continuum": {"ωB97M-V in C-PCM": 8.1}}], "free_energy's_parts_kJ_per_mol": {"ωB97M-V energy in a vacuum": -224.9, "ωB97M-V SMD solvation": 181.4, "B3LYP-D4 nuclear motion, with spin and symmetry": -0.4, "total with no outer waters": -43.9, "ωB97M-V change to the model with outer waters": 50.2, "total with 12 outer waters": 6.3}, "species": [{"species": "[NiF₂(H₂O)₄]", "spin": "triplet", "spins_tried": ["triplet"], "ωB97M-V_⟨S²⟩": 2.003, "coordination_number": 6, "shape": "octahedral", "opposite_each_other": ["F and H₂O", "F and H₂O", "H₂O and H₂O"], "bonds_to_the_centre": [{"donor": "F", "B3LYP-D4_lengths_Å": [1.97, 1.972], "ωB97M-V_bond_orders": [0.21, 0.21]}, {"donor": "H₂O", "B3LYP-D4_lengths_Å": [2.134, 2.134, 2.135, 2.135], "ωB97M-V_bond_orders": [0.14, 0.14, 0.14, 0.14]}], "ωB97M-V_charges_e": {"Ni": 1.42, "F, on average": -0.86, "H₂O, on average": 0.07}, "ωB97M-V_spin_on_the_centre": 1.79, "most_positive_proton": {"on": "O", "ωB97M-V_charge_e": 0.429, "B3LYP-D4_bond_length_Å": 0.971}, "ωB97M-V_levels_eV": {"highest filled": -10.11, "lowest empty": 0.619}, "ωB97M-V_dipole_D": 13.82, "ωB97M-V_SMD_solvation_energy_kJ_per_mol": -227.6, "B3LYP-D4_zero_point_energy_kJ_per_mol": 264.1, "symmetry_number": 2, "searched": {"relaxations by the learned potential": 264, "constitutions ranked by DFT": 14, "forms that DFT began to relax": 6}, "other_forms": [{"form": "[NiF₂(H₂O)₃]", "spin": "triplet", "shape": "square pyramidal", "donors": {"F": 2, "H₂O": 3}, "free_energy_above_it_with_no_outer_waters_kJ_per_mol": {"ωB97M-V": 13.8, "PBE0-D3(BJ)": 9.2, "r²SCAN-D4": 18.2, "LC-ωPBE-D3(BJ)": 8.2}}], "its_clusters_with_outer_waters": [{"hydrogen_bonds_given_to_the_outer_waters": 8, "hydrogen_bonds_taken_from_them": 7, "ωB97M-V_charge_on_them_e": 0.0, "B3LYP-D4_bonds_to_the_centre_Å": {"F": [2.03, 2.047], "H₂O": [2.08, 2.105, 2.106, 2.137]}, "ωB97M-V_chemical_potential_less_that_with_no_outer_waters_kJ_per_mol": -58.7}]}, {"species": "F⁻", "spin": "singlet", "ωB97M-V_most_negative_donor's_charge_e": -1.0, "ωB97M-V_levels_eV": {"highest filled": -10.196, "lowest empty": 3.901}, "ωB97M-V_dipole_D": 0.0, "ωB97M-V_SMD_solvation_energy_kJ_per_mol": -358.7, "B3LYP-D4_zero_point_energy_kJ_per_mol": 0.0, "symmetry_number": 1, "its_clusters_with_outer_waters": [{"hydrogen_bonds_given_to_the_outer_waters": 0, "hydrogen_bonds_taken_from_them": 5, "ωB97M-V_charge_on_them_e": -0.36, "ωB97M-V_chemical_potential_less_that_with_no_outer_waters_kJ_per_mol": -73.5}, {"hydrogen_bonds_given_to_the_outer_waters": 0, "hydrogen_bonds_taken_from_them": 4, "ωB97M-V_charge_on_them_e": -0.35, "ωB97M-V_chemical_potential_less_that_with_no_outer_waters_kJ_per_mol": -68.4}, {"hydrogen_bonds_given_to_the_outer_waters": 0, "hydrogen_bonds_taken_from_them": 4, "ωB97M-V_charge_on_them_e": -0.33, "ωB97M-V_chemical_potential_less_that_with_no_outer_waters_kJ_per_mol": -70.5}]}, {"species": "[NiF₃(H₂O)₃]⁻", "spin": "triplet", "spins_tried": ["triplet"], "ωB97M-V_⟨S²⟩": 2.003, "coordination_number": 6, "shape": "octahedral", "opposite_each_other": ["F and H₂O", "F and H₂O", "F and H₂O"], "bonds_to_the_centre": [{"donor": "F", "B3LYP-D4_lengths_Å": [1.985, 1.994, 2.005], "ωB97M-V_bond_orders": [0.2, 0.2, 0.19]}, {"donor": "H₂O", "B3LYP-D4_lengths_Å": [2.155, 2.169, 2.183], "ωB97M-V_bond_orders": [0.13, 0.13, 0.12]}], "ωB97M-V_charges_e": {"Ni": 1.42, "F, on average": -0.85, "H₂O, on average": 0.04}, "ωB97M-V_spin_on_the_centre": 1.79, "most_positive_proton": {"on": "O", "ωB97M-V_charge_e": 0.424, "B3LYP-D4_bond_length_Å": 0.971}, "ωB97M-V_levels_eV": {"highest filled": -10.013, "lowest empty": 0.795}, "ωB97M-V_dipole_D": 11.5, "ωB97M-V_SMD_solvation_energy_kJ_per_mol": -374.1, "B3LYP-D4_zero_point_energy_kJ_per_mol": 203.3, "symmetry_number": 3, "searched": {"relaxations by the learned potential": 704, "constitutions ranked by DFT": 29, "forms that DFT began to relax": 30}, "other_forms": [{"form": "[NiF₃(H₂O)₂]⁻", "spin": "triplet", "shape": "square pyramidal", "donors": {"F": 3, "H₂O": 2}, "free_energy_above_it_with_no_outer_waters_kJ_per_mol": {"ωB97M-V": 5.3, "PBE0-D3(BJ)": 2.0, "r²SCAN-D4": 12.0, "LC-ωPBE-D3(BJ)": -0.5}}], "B3LYP-D4_harmonic_wavenumbers_cm⁻¹": "27 58 92 108 118 126 153 160 184 223 230 236 236 275 277 372 378 397 478 484 497 549 574 623 1568 1570 1572 3606 3676 3714 3803 3807 3809", "B3LYP-D4_atoms_Å": "Ni 0.000 0.000 0.000; F -0.802 -1.825 -0.043; F -0.349 0.422 1.929; F -1.520 0.990 -0.806; O 1.797 -0.749 0.989; O 0.995 1.888 -0.295; O 0.678 -0.677 -1.946; H 1.362 -0.499 1.832; H 1.821 -1.719 0.994; H 1.225 2.314 0.547; H 0.206 2.364 -0.610; H 0.279 -1.556 -1.803; H 1.635 -0.836 -1.985", "its_clusters_with_outer_waters": [{"hydrogen_bonds_given_to_the_outer_waters": 6, "hydrogen_bonds_taken_from_them": 9, "ωB97M-V_charge_on_them_e": -0.26, "B3LYP-D4_bonds_to_the_centre_Å": {"F": [2.024, 2.055, 2.065], "H₂O": [2.098, 2.105, 2.135]}, "ωB97M-V_chemical_potential_less_that_with_no_outer_waters_kJ_per_mol": -88.4}], "the_first_cluster's_B3LYP-D4_atoms_Å": "Ni 0.000 0.000 0.000; F -1.055 -1.763 -0.054; F -0.647 0.331 1.889; F -1.594 1.010 -0.840; O 1.659 -1.040 0.773; O 1.148 1.799 0.035; O 0.706 -0.291 -1.954; H 2.205 -0.524 1.416; H 1.337 -1.839 1.248; H 1.147 2.125 0.972; H 0.676 2.484 -0.502; H 0.217 -1.040 -2.366; H 1.670 -0.511 -2.015; O 3.282 0.563 2.341; H 2.618 1.233 2.603; H 3.668 0.919 1.513; O 3.811 1.359 -0.319; H 4.303 2.146 -0.599; H 2.859 1.629 -0.294; O -1.024 4.054 3.172; H -1.684 3.349 2.943; H -1.087 4.702 2.455; O -2.700 -0.010 -3.035; H -2.415 0.536 -3.782; H -2.277 0.403 -2.242; O -2.610 1.893 2.669; H -1.889 1.272 2.388; H -3.234 1.860 1.914; O -0.498 3.285 -1.535; H -0.933 4.030 -1.095; H -1.060 2.495 -1.332; O -1.107 -2.277 -2.658; H -1.734 -1.570 -2.932; H -1.156 -2.243 -1.673; O 3.402 -0.727 -2.065; H 3.674 0.029 -1.490; H 3.764 -0.522 -2.940; O 0.993 2.173 2.719; H 0.355 1.430 2.552; H 0.415 2.940 2.938; O 0.219 -3.196 1.726; H -0.366 -2.779 1.043; H 0.479 -4.051 1.352; O -3.935 1.256 0.297; H -4.556 1.676 -0.317; H -3.065 1.219 -0.179; O -3.651 -1.571 0.623; H -2.697 -1.624 0.381; H -3.871 -0.622 0.527"}], "run_times": ["a search by a learned potential (OrbMol-v2, with a cheap continuum), with single points by B3LYP-D4 in C-PCM water in PySCF, 3 runs (3 to 15 atoms): 18 to 128 s each on 8 vCPUs (AMD EPYC).", "relaxation of the likeliest forms by B3LYP-D4 in C-PCM water, in PySCF, 5 runs (10 to 15 atoms): 368 to 1,050 s each on 8 vCPUs (AMD EPYC, Intel Xeon).", "a search by a learned potential (OrbMol-v2, with a cheap continuum), with single points and forces by B3LYP-D4 in C-PCM water in PySCF, 2 runs (13 to 15 atoms): 226 to 274 s each on 8 vCPUs (AMD EPYC).", "relaxation of the likeliest forms by B3LYP-D4 in C-PCM water, in PySCF (3 atoms): 17 s on 4 vCPUs (AMD EPYC).", "vibrations by B3LYP-D4 in C-PCM water, in PySCF, 2 runs (3 to 10 atoms): 5 to 234 s each on 4 vCPUs (AMD EPYC).", "def2-TZVPD single points in PySCF, in four functionals in SMD water, and in ωB97M-V also in C-PCM and a vacuum, 14 runs (1 to 15 atoms): 8 to 450 s each on 4 vCPUs (AMD EPYC, Intel Xeon).", "vibrations by B3LYP-D4 in C-PCM water, in PySCF, 3 runs (12 to 15 atoms): 151 to 176 s each on 16 vCPUs (AMD EPYC, Intel Xeon).", "a search of outer waters by a learned potential (OrbMol-v2, with a cheap continuum), 5 runs (37 to 51 atoms): 409 to 593 s each on 32 vCPUs (AMD EPYC, Intel Xeon).", "relaxation with outer waters by B3LYP-D4 in C-PCM water, in PySCF, 6 runs (37 to 51 atoms): 219 to 1,162 s each on 16 vCPUs (AMD EPYC).", "vibrations with outer waters by B3LYP-D4 in C-PCM water, in PySCF, 9 runs (37 to 51 atoms): 590 to 1,636 s each on 32 vCPUs (AMD EPYC, Intel Xeon).", "def2-TZVPD single points in PySCF, in three functionals in SMD water, 2 runs (49 to 51 atoms): 960 to 1,132 s each on 16 vCPUs (AMD EPYC).", "single point by B3LYP-D4 in C-PCM water, in PySCF (1 atoms): 10 s on 4 vCPUs (AMD EPYC).", "def2-TZVPD single points in PySCF, in three functionals in SMD water, 3 runs (37 atoms): 510 to 528 s each on 8 vCPUs (AMD EPYC).", "a search by a learned potential (OrbMol-v2, with a cheap continuum and a closed-shell stand-in for the centre), with single points by B3LYP-D4 in C-PCM water in PySCF (10 atoms): 72 s on 8 vCPUs (AMD EPYC).", "a search by a learned potential (OrbMol-v2, with a cheap continuum and a closed-shell stand-in for the centre), with single points and forces by B3LYP-D4 in C-PCM water in PySCF (13 atoms): 254 s on 8 vCPUs (AMD EPYC).", "a search of outer waters by a learned potential (OrbMol-v2, with a cheap continuum), with a closed-shell stand-in for the centre (49 atoms): 1,306 s on 32 vCPUs (AMD EPYC)."]}